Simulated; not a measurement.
{"step": "NiCp2* → Ni(cyclo[CCHCHCHCH])(Cp)* + H*", "covered_by": "(Cp)*, 3 in the cell, or 1.9 a nm²", "abbreviations": {"Cp": "cyclopentadienyl, C5H5"}, "face": "NiSi(111)", "about": "Part of a network of reactions for the thermal atomic layer deposition of NiSi on itself. The slab was cut from the crystal at rev-vdW-DF2's lattice (a = 5.156, b = 3.364, c = 5.600 Å), and is 8.2 Å thick, with its lowest 57% of atoms held and Ni and Si outermost. In rev-vdW-DF2 it had the lowest surface energy, by only 1 to 3%, of 39 endings of 9 low-index faces that aren't polar, each in its smallest cell, at chemical potentials midway between those of the film's equilibria with its two neighbouring solids. In rev-vdW-DF2's tests of this slab with Cl, CO and an adatom, a finer k-mesh than the energies' moved an energy of adsorption by up to 0.01 eV (0.8%), a wider cell (where the site was the same) by 0.009 eV (0.7%), and more held layers by 0.03 eV (2.3%), where the percentages are of those energies' mean size.", "method": "Plane-wave PAW DFT in our DFT code. rev-vdW-DF2 made the structures and vibrations, from starts that learned potentials proposed, and r²SCAN+rVV10, optB88-vdW and RPBE are single points on those structures. optB88-vdW is close kin to rev-vdW-DF2, so their agreement shows little. RPBE has no dispersion, so it binds large fragments too weakly, to the slab and to each other. A star marks what is adsorbed. Energies are electronic, with no zero-point energy unless they say so. PET-MAD ran with D3 dispersion. The slab is Ni56Si64, with its lowest 68 atoms held, in a cell of 1.54 nm² by 27.5 Å, with a dipole correction. Its k-mesh is 2×2 shifted for structures and 3×3 shifted for energies, which are extrapolated from a Gaussian smearing of 0.2 eV. Each energy had a search for lower electronic states. rev-vdW-DF2's also tested for a magnet, and the other methods have spin only where it found one. In a bond or a structure the slab's atoms are marked (s) and the layer's (l), and z is from the slab's highest atom under the layer alone. Atoms count as bonded within 1.22 times the sum of their covalent radii plus 0.1 Å, and hollows of different stacking aren't told apart. Wavenumbers are with the slab held still, so by the reduced mass the stretch of a bond to one of its atoms is too low, by up to about half where that atom is much the lighter. The layer is held still too, so the stretch of a heavy atom's bond to one of its light atoms can be several times too low. The layer's copies are spectators, and whatever the equation names is added to them. Every structure has that same count, which stay whole on the slab but are arranged anew, and its energy is taken against the layer alone, as its own search arranged it, which needn't be the lowest way. What is added can squeeze the spectators into the rest of a small cell, which can cost more than on a wide face at this coverage. Only a metal atom that is added, bare or in a complex, may bond to spectators, and not if one of its ligands is their like. Any other bond to one counts as another species, and so as another step. Whether such a layer would form, or last at a process's temperature, isn't tested here. Each reactant and product is at its lowest found, in a cell of its own with the whole layer. But NiCp2* was sought by landing the free molecule, so a lower form may lie behind a barrier. A path may pass through such a form, and the values still count from the given one.", "the_layer_alone_in_rev-vdW-DF2": {"copies_by_their_bonds": {"C to 1 Si (×3)": 3}}, "search": "The learned potential PET-MAD began 18 scans and 40 guesses with the bonds half made, tried tops in 64 further arrangements of the spectators, and refined the lowest. DFT tried 2 of its lowest paths, and a lower one may exist. Moves between sites, of the spectators too, are taken to be faster than the step.", "known_errors": ["Against 15 barriers of small molecules on Ru, Rh, Ir and NiAl, derived from measurements (three are those of functionals that match molecular beams, one of them RPBE), the mean absolute error was 0.41 eV (46% of the mean size) in rev-vdW-DF2, 0.50 (55%) in r²SCAN+rVV10, 0.35 (39%) in optB88-vdW and 0.16 (18%) in RPBE. On average rev-vdW-DF2 put the 7 from the gas 0.56 eV (77%) too low, the 5 splittings on the surface 0.29 eV (31%) too low and the 3 recombinations 0.28 eV (22%) too high. In rev-vdW-DF2, 29 differences between them of over 0.2 eV (0.87 on average) were 58% off, and 86% had the right sign. So rev-vdW-DF2 missed our pass mark (0.2 eV and 25%, with differences under 50% off and 85% right in sign). RPBE met it. Trends between faces are barely tested. No measured case had a halogen, a precursor or a large ligand, or was on Mo or a silicide.", "In all 26 whole reactions that were checked against tabulated enthalpies (of metal halides, carbonyls and RuO₄), all four methods put the way from the gaseous precursor to the film too far uphill, by a mean 1.6 to 1.9 eV a molecule (47% to 57% of the mean size). Their spread doesn't show this error, and how it's shared among the steps is unknown.", "That check is of clean faces. Among spectators only two values were checked, water's binding among O on Ru and CO's barrier to burning among O on Rh (with 0.44 of a layer, against the measured 0.5), and the mean absolute error was 0.18 eV (20% of the mean size) in rev-vdW-DF2, 0.33 (37%) in r²SCAN+rVV10, 0.18 (21%) in optB88-vdW and 0.27 (30%) in RPBE. These are too few for a pass.", "A lower arrangement may exist. A fragment that is no step's reactant has seldom had such a start.", "Of 161 random states and tops on covered faces, a search twice as long from another seed found one lower by over 0.1 eV for 29 (18%), by 1.12 eV at most, and only a higher one for 25. It found one for 1 of the 2 that had none.", "In 14 random cases with no spin in the narrower cells, VASP's r²SCAN+rVV10 gave the saddles' heights over their two ends within 0.008 eV of this program's on average (1.0% of their mean size), and 0.04 eV at worst."], "outcome": "The top is a saddle that was converged on DFT's forces, with a negative curvature along its mode. DFT relaxations from its two sides gave the structures before and after it. Those could stop at 0.05 eV/Å, so either may be a shelf and no true minimum.", "top_above_the_reactants_eV": {"covered": {"rev-vdW-DF2": 1.04, "r²SCAN+rVV10": 0.84, "optB88-vdW": 1.04, "RPBE": 1.21, "range": "0.37 eV, 36% of their mean size (0.20 eV without RPBE)"}, "clean": {"rev-vdW-DF2": 0.97, "r²SCAN+rVV10": 0.92, "optB88-vdW": 0.99, "RPBE": 1.13}}, "top_above_the_free_molecule_eV": {"covered": {"rev-vdW-DF2": -0.44, "r²SCAN+rVV10": -0.45, "optB88-vdW": -0.61, "RPBE": 1.09, "range": "1.70 eV, 263% of their mean size (0.17 eV without RPBE)", "signs": "differ, but only by RPBE's"}, "clean": {"rev-vdW-DF2": -0.93, "r²SCAN+rVV10": -0.85, "optB88-vdW": -0.92, "RPBE": 0.46}}, "rise_of_the_top_from_the_clean_face_eV": {"rev-vdW-DF2": 0.49, "r²SCAN+rVV10": 0.4, "optB88-vdW": 0.31, "RPBE": 0.63, "range": "0.32 eV, 70% of their mean size (0.18 eV without RPBE)", "signs": "agree"}, "rates": {"about": "By transition-state theory, at kT/h over the highest in free energy of the top and the two sides, with no tunnelling, diffusion or count of equivalent paths. Where two fragments meet, a constant is per site, and is to be multiplied by both coverages. The adsorbate's atoms vibrate harmonically on a rigid slab, with imaginary modes and those under 50 cm⁻¹ raised to that, which understates the entropy of what is loosely bound. They leave out the layer's own vibrations and the entropy of its arrangements. The products apart have no energy here, so no rise to them is counted.", "°C": [200, 300, 400], "forward": {"rev-vdW-DF2_zero_point_change_to_the_top_eV": -0.19, "rev-vdW-DF2_prefactor_over_the_top_at_300_°C_per_s": "2.3e+13", "log10_rate_constant_per_s": {"rev-vdW-DF2": [4.2, 5.9, 7.1], "r²SCAN+rVV10": [6.3, 7.7, 8.6], "optB88-vdW": [4.2, 5.9, 7.1], "RPBE": [2.3, 4.4, 5.8], "range": [4.0, 3.3, 2.8], "range_without_RPBE": [2.1, 1.8, 1.5]}}, "from_the_gas": {"about": "Of an ideal gas that is trapped at every collision, and then either leaves or takes this step, on 15 sites a nm². It assumes a free way to where the path begins, which may be a ready hole in the layer, so the real chance may be orders of magnitude lower.", "collisions_per_site_and_s_at_10_Pa": [5900.0, 5300.0, 4900.0], "log10_chance_per_collision_if_the_way_in_is_free": {"rev-vdW-DF2": [-0.1, -0.5, -1.0], "r²SCAN+rVV10": [-0.1, -0.5, -1.0], "optB88-vdW": [0.0, 0.0, -0.2], "RPBE": [-15.7, -13.8, -12.4], "range": [15.7, 13.8, 12.2], "range_without_RPBE": [0.1, 0.5, 0.8]}}}, "in_rev-vdW-DF2": {"apart": {"NiCp2*": "C to 1 Si (×2)", "H*": "H to 1 Si"}, "along_the_path": {"before": {"eV_against_the_top_on_the_structures_mesh": -0.35, "parting_C14–H15_Å": 1.14, "bonded": "C to 1 Si"}, "top": {"eV_against_the_top_on_the_structures_mesh": 0.0, "parting_C14–H15_Å": 1.57, "bonded": "C to 1 Si; H to 1 Si"}, "after": {"eV_against_the_top_on_the_structures_mesh": -0.36, "parting_C14–H15_Å": 2.55, "bonded": "C to 1 Si; H to 1 Si"}}, "at_the_top": {"bonds_to_the_slab_Å": {"C14–Si(s)": [1.94], "H15–Si(s)": [1.66]}, "own_bonds_Å": {"Ni1–C2": 2.09, "Ni1–C4": 2.15, "C2–C4": 1.43, "Ni1–C6": 2.21, "C4–C6": 1.43, "Ni1–C8": 2.2, "C6–C8": 1.43, "Ni1–C10": 2.11, "C2–C10": 1.43, "C8–C10": 1.43, "Ni1–C12": 2.14, "C12–C14": 1.47, "Ni1–C16": 2.21, "C14–C16": 1.46, "Ni1–C18": 2.08, "C16–C18": 1.41, "Ni1–C20": 2.05, "C12–C20": 1.42, "C18–C20": 1.44}, "bader_charge_e": -0.86, "bader_charges_e": {"Ni1": 0.66, "C2": -0.13, "C4": -0.11, "C6": -0.1, "C8": -0.1, "C10": -0.12, "C12": -0.11, "C14": -0.65, "C16": -0.1, "C18": -0.11, "C20": -0.12}, "work_function_eV": {"the_layer_alone": 3.72, "with_it": 3.51}, "moment_of_the_cell_μB": 1.25, "wavenumbers_cm-1": "868i 46 51 65 81 90 121 128 187 216 219 231 251 286 352 403 535 559 581 589 707 749 754 771 786 791 798 813 817 827 842 858 870 875 989 998 1001 1021 1029 1035 1044 1104 1112 1131 1145 1246 1247 1316 1319 1332 1381 1390 1408 1412 3113 3121 3122 3126 3136 3136 3139 3152 3183", "to_the_nearest_spectators_Å": ["H17–H(l) 1.78", "H3–H(l) 2.16", "H11–H(l) 2.31"], "structure_Å": "Ni1 0.00 0.00 3.85; C2 1.88 -0.83 3.49; H3 2.46 -0.52 2.62; C4 1.92 -0.25 4.80; H5 2.55 0.58 5.11; C6 0.96 -0.93 5.61; H7 0.74 -0.70 6.65; C8 0.35 -1.94 4.82; H9 -0.44 -2.61 5.14; C10 0.91 -1.88 3.51; H11 0.62 -2.48 2.65; C12 -1.75 0.09 2.62; H13 -2.25 -0.80 2.25; C14 -0.85 0.94 1.82; H15 -1.92 1.81 1.08; C16 -0.34 1.90 2.79; H17 0.41 2.65 2.57; C18 -1.05 1.79 4.01; H19 -0.94 2.45 4.87; C20 -1.94 0.67 3.90; H21 -2.63 0.32 4.66; Si(s) -0.10 0.45 0.10; Si(s) -2.89 2.15 -0.22; H(l) 1.63 3.79 1.95; H(l) 4.56 -0.98 2.41; H(l) 1.07 -4.74 2.38"}}, "doubts": ["The barrier to getting through the layer from the gas has no estimate here, and may be what limits this step."], "run_times": ["a search for a fragment's layers with the learned potential PET-MAD (200 atoms): 3,803 s on 16 vCPUs (AMD EPYC).", "anneals by molecular dynamics, and relaxations with a learned potential, and not DFT (150 atoms): 98 s on one shared H100.", "relaxations with a learned potential, and not DFT (150 atoms): 2 s on one shared H100.", "rev-vdW-DF2 relaxation of a slab in our DFT code, 4 runs (150 atoms): 101 to 175 s each on 16 vCPUs (AMD EPYC).", "rev-vdW-DF2 single point on a slab in our DFT code, with a search for lower electronic states, 2 runs (150 atoms): 179 to 625 s each on 16 vCPUs (AMD EPYC, Intel Xeon).", "a search for a fragment's poses with the learned potential PET-MAD (141 atoms): 1,757 s on 16 vCPUs (AMD EPYC).", "a search for a step's saddles with the learned potential PET-MAD, 2 runs (141 to 171 atoms): 1,999 to 2,102 s each on 16 vCPUs (AMD EPYC).", "a search for a fragment's poses among spectators with the learned potential PET-MAD (171 atoms): 498 s on 16 vCPUs (Intel Xeon).", "rev-vdW-DF2 search for a saddle and its ends in our DFT code, with the learned potential PET-MAD choosing the steps (171 atoms): 3,092 s on 16 vCPUs (AMD EPYC).", "r²SCAN+rVV10 single point on a slab in our DFT code, with a search for lower electronic states (150 atoms): 307 s on 16 vCPUs (AMD EPYC).", "optB88-vdW single point on a slab in our DFT code, with a search for lower electronic states (150 atoms): 88 s on 16 vCPUs (AMD EPYC).", "RPBE single point on a slab in our DFT code, with a search for lower electronic states (150 atoms): 64 s on 16 vCPUs (AMD EPYC).", "rev-vdW-DF2 single point on a slab in our DFT code, with a search for lower electronic states (171 atoms): 2,111 s on 32 vCPUs (Intel Xeon).", "r²SCAN+rVV10 single point on a slab in our DFT code, with a search for lower electronic states (171 atoms): 513 s on 32 vCPUs (AMD EPYC).", "optB88-vdW single point on a slab in our DFT code, with a search for lower electronic states (171 atoms): 660 s on 32 vCPUs (AMD EPYC).", "RPBE single point on a slab in our DFT code, with a search for lower electronic states (171 atoms): 1,500 s on 32 vCPUs (Intel Xeon).", "rev-vdW-DF2 force constants of an adsorbate by finite differences in our DFT code, 4 runs (171 atoms): 2,038 to 4,707 s each on 16 vCPUs (AMD EPYC, Intel Xeon)."]}